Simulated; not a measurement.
{"formula": "BS2", "space_group": "P2_1/c", "property": "Seebeck coefficient against doping and temperature", "of": {"carriers": "electrons"}, "method": {"name": "Boltzmann equation at a constant relaxation time, on HSE06's bands with spin–orbit coupling, as our own script fitted them to its levels and r²SCAN's", "program": "The DFT code and BoltzTraP2 26.3.1"}, "notes": ["BoltzTraP2 interpolated the bands from 331 k-points that symmetry leaves distinct, and misses further points near the edges by about 3 meV.", "Each mass is that of one parabolic band with as many electrons and the same conductivity or Seebeck coefficient.", "The values without an axis are for grains of all orientations side by side. In so low a symmetry the axes are the conductivity's principal ones, which are found anew at each doping and temperature.", "While one sign of carrier conducts, the coefficient depends on how the relaxation time changes with energy, and not on its length. The second set of values has scattering in proportion to the density of states, which in doped crystals missed measurements by more, nearly always falling short, and sometimes had the wrong sign.", "The highest power factor is sought among the dopings of 10¹⁷ to 10²¹ per cm³ that give the coefficient the carriers' own sign, and leave the Fermi level within 0.5 eV of the gap.", "Doping only moves the Fermi level in the static crystal's bands, which is crude at 10²¹ per cm³. Phonon drag and polarons are left out, and whether the crystal can be so doped or so heated isn't calculated.", "The remaining notes are on the crystal's structure and ground state.", "The gap in r²SCAN+rVV10 is typically 20 to 30% too narrow, by our tests."], "caution": "Some of these results are doubtful; see the notes after them.", "structure": {"cell": {"a": 6.806, "b": 10.544, "c": 7.683, "beta": 117.68}, "sites": [["B", "4e", 0.02, 0.1344, 0.2516], ["B", "4e", 0.1728, 0.6334, 0.7655], ["S", "4e", 0.0832, 0.1977, 0.759], ["S", "4e", 0.2451, 0.5857, 0.2753], ["S", "4e", 0.245, 0.0329, 0.2728], ["S", "4e", 0.3886, 0.7393, 0.7845]], "relaxed_in": "r²SCAN+rVV10", "starting_structure": "a calculated one from the Materials Cloud three-dimensional crystals database, as copied in the data set Massive Atomic Diversity"}, "values": {"seebeck_coefficient_microvolt_per_K": null}, "ground_state": {"method": "r²SCAN+rVV10", "program": "dft", "energy_above_hull_meV_per_atom": 0, "magnetic_order": "none"}, "notes_on_the_results": {"notes": ["The fit to HSE06's levels misses by more than our check allows. So the figures are only a guide, and aren't counted as this crystal's values.", "The bands are r²SCAN's, corrected by a fit to HSE06's own levels at 60 k-points. Near the edges the fit misses a point that is left out of it by about 32 meV, on average.", "The bands have a gap of 3.27 eV, against a gap of 2.64 eV in r²SCAN with spin–orbit coupling.", "Within 0.3 eV of their bottom, the conduction bands have minima at a point near k = (0.32, 0, −0.6) (2 valleys), at the zone-boundary point k = (0.5, 0, 0) (one valley, 0.10 eV higher) and at a point near k = (0.37, 0, −0.07) (2 valleys, 0.21 eV higher). Here k is in the reciprocal axes of the conventional cell. Near the conduction band's bottom the fit misses one of HSE06's own levels by 103 meV, so a valley there may be only the fit's, and the electrons' masses and coefficients may be well off. Valleys with a barrier of under 15 meV between them count as one."], "on_the_method": {"known_error": "In our only tests with gaps over 1 eV in r²SCAN, on three oxides and TiCoSb, whose gaps reach 2.2 eV, it fell short of all 14 measured coefficients, typically by a third."}}, "run_times": {"this_property": ["r²SCAN single point (24 atoms, 24 k-points): 14 s on 4 vCPUs (AMD EPYC).", "r²SCAN single point (24 atoms, 90 k-points): 12 s on 16 vCPUs (AMD EPYC).", "r²SCAN single point with band energies, 3 runs (24 atoms, 24 k-points): from 9 s (bands at 43 k-points) to 16 s (bands at 73 k-points) on 16 vCPUs (AMD EPYC), summing to 35 s.", "r²SCAN+SOC single point with band energies, 8 runs (24 atoms, 24 k-points): from 18 s (bands at 6 k-points) to 88 s (bands at 97 k-points) on 16 vCPUs (AMD EPYC), summing to 6.4 min.", "Gaussian-process model of a hybrid's correction to the bands, 5 runs: 2 to 3 s each on 4 vCPUs, summing to 12 s.", "HSE06+SOC single point with band energies, 4 runs (24 atoms, 10 k-points, light settings): from 2.5 min (bands at 12 k-points) to 5.0 min (bands at 18 k-points) on 32 vCPUs (AMD EPYC), summing to 13 min.", "BoltzTraP2, band interpolation and Boltzmann transport (24 atoms, 14 bands, 331 irreducible k-points): 5 s on 4 vCPUs (AMD EPYC).", "BoltzTraP2, band interpolation and search for valleys (24 atoms, 14 bands, 331 irreducible k-points): 3 s on 4 vCPUs (AMD EPYC).", "Together these used 9.0 vCPU-hours."]}}